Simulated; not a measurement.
{"formula": "LiSH", "space_group": "Ama2", "property": "orbital make-up of the electronic states", "method": {"name": "r²SCAN, with Löwdin's projections of the states", "program": "our DFT code", "known_error": "In our tests on 61 crystals, our DFT code and VASP agreed within 0.05 eV on a centre and 1 point on a share nine times in ten, but another choice of orbitals often changes a share by 10 to 60% of itself, and typically moves a centre by 0.1 eV, or by 0.3 for an early metal's d and 0.7 for a metal's p."}, "notes": ["Our DFT code projects the states on free atoms' orbitals, made orthogonal by Löwdin's method, and our own script averages over energy, so counts and shares are approximate.", "A shell's centre is the mean energy of the middle 80% of its filled states, over all its element's atoms, and its marks are the means around their 10% and 90% points. Its count includes its share of the bonds, so a formally empty shell has one too.", "Energies are from the valence-band top, and states are counted down to −12 eV, or −17 for S 3p. A shell may have gaps between its marks, so its centre is a mean and needn't be a level. Weight in a distant band can pull a mark far out, and the centre too.", "The shares of the highest filled and the lowest empty state are means over any states that are degenerate with them. Those within 0.3 eV can differ, since a flatter band nearby can outweigh that state.", "The remaining notes are on the crystal's structure and ground state.", "The gap in r²SCAN is typically 20 to 30% too narrow, by our tests."], "caution": "Some of these results are doubtful; see the notes after them.", "values": {"filled_shells": {"H 1s": {"electrons_per_atom": 0.5, "centre_eV": -4.28, "lower_mark_eV": -5.1, "upper_mark_eV": -3.3}, "S 3p": {"electrons_per_atom": 5.0, "centre_eV": -1.77, "lower_mark_eV": -4.5, "upper_mark_eV": -0.6}}, "shares_within_0.3_eV_of_the_valence_band_top_percent": {"S 3p": 98, "the rest": 2}, "shares_within_0.3_eV_of_the_conduction_band_bottom_percent": {"H 1s": 36, "S 3p": 22, "the rest": 41}, "shares_of_the_highest_filled_state_percent": {"S 3p": 99, "the rest": 1}, "shares_of_the_lowest_empty_state_percent": {"H 1s": 33, "S 3p": 20, "the rest": 47}}, "structure": {"cell": {"a": 6.114, "b": 5.604, "c": 5.508}, "sites": [["Li", "4a", 0, 0, 0], ["H", "4b", 0.25, 0.0712, 0.4415], ["S", "4b", 0.25, 0.2368, 0.265]], "relaxed_in": "r²SCAN", "starting_structure": "a calculated one from the Alexandria database"}, "ground_state": {"method": "r²SCAN", "program": "our DFT code", "energy_above_hull_meV_per_atom": 0, "magnetic_order": "none"}, "notes_on_the_results": {"notes": ["The rest of the states lies in shells that aren't named, such as most elements' outer s, or in no orbital, as between the atoms. At the conduction-band bottom it is so large that the named shells are a poor description. Most metals' empty p shells aren't projected on, so their neighbours' counts and shares take in part of that weight."]}, "run_times": {"this_property": ["Our DFT code, r²SCAN single point with density of states (6 atoms, 196 k-points, 1,764-point k-mesh for the density of states): 20 s on 4 vCPUs (Intel Xeon)."]}}